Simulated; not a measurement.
{"formula": "BiSbO4", "space_group": "C2/c", "property": "the electronic and static permittivities, Born charges and optical vibrations at Γ", "method": {"name": "the dielectric response, starting from the crystal as relaxed in revPBE", "program": "our DFT code", "run_in": "revPBE", "as_run": ["Our DFT code calculated the response to a field and the vibrations at Γ by perturbation theory in revPBE, for the relaxed crystal. The k-mesh may be coarse for the vibrations. It wasn't refined further, since a small error in their forces would change the static permittivity by under 4%."], "by_quantity": ["birefringence: revPBE, of the electrons alone, at long wavelengths; in size", "refractive index: revPBE, of the electrons alone, at long wavelengths"], "in_general": "Perturbation theory gives the electronic permittivity and, except in most magnets, the Born charges. Where it can't take the ground state's functional, another stands in. Harmonic vibrations give the ions' part. Against measurements, r²SCAN's electronic permittivity was typically 5% off (HSE06's 2%), at worst 31% high or 66% low, and the top frequency 3%. Across 120 crystals, r²SCAN's static permittivity was typically 4% off below 20, and 21% above. Our DFT code gives the electrons' response and force constants. A repeat uses VASP. Our own scripts take slopes where runs give only forces or Berry phases, impose symmetry and sum rules, find the modes, and apply Gonze and Lee's formulas."}, "notes": ["Our DFT code calculated the response to a field and the vibrations at Γ by perturbation theory in revPBE, for the relaxed crystal. The k-mesh may be coarse for the vibrations. It wasn't refined further, since a small error in their forces would change the static permittivity by under 4%."], "values": {"electronic_permittivity": 5.51, "static_permittivity": 20.2, "refractive_index": 2.346, "birefringence": 0.184, "lowest_optical_vibration_at_Γ_in_cm⁻¹": 54, "highest_vibration_at_Γ_without_the_longitudinal_shift_in_cm⁻¹": 698, "highest_vibration_at_Γ_with_the_longitudinal_shift_in_cm⁻¹": 698}, "structure": {"cell": {"a": 12.265, "b": 4.999, "c": 5.732, "beta": 102.09}, "sites": [["Bi", "4e", 0, 0.2293, 0.25], ["Sb", "4c", 0.25, 0.25, 0], ["O", "8f", 0.0965, 0.0918, 0.9581], ["O", "8f", 0.1876, 0.4994, 0.7201]], "relaxed_in": "revPBE", "starting_structure": "a measured one from the Crystallography Open Database"}, "notes_on_the_results": {"notes": ["Electronic permittivity ε∞, with the ions held: 5.17 along b, and from 5.31 to 6.04 in the plane of a and c, with a mean of 5.51. Well below the gap and above the vibrations, the mean gives a refractive index of 2.346, and the birefringence is 0.184.", "Born charges in e, as means over directions: Bi +4.38 (principal values +3.81, +4.03 and +5.30), Sb +5.34 (principal values +4.50, +5.59 and +5.94), O1 −2.50 (principal values −3.58, −2.73 and −1.18), O2 −2.37 (principal values −3.32, −2.35 and −1.43).", "Static permittivity, with the ions free and the cell held: 15.6 along b, and from 18.9 to 26.0 in the plane of a and c, with a mean of 20.2. Of the 14.7 that the ions add to the mean, 3.64 comes from the vibration at 151 cm⁻¹ (kinetic energy 43% O, 35% Bi and 22% Sb), 2.30 from that at 234 cm⁻¹ (78% O and 22% Sb) and 1.53 from that at 189 cm⁻¹ (70% O and 22% Sb). The lowest vibration that adds 0.1 or more is at 79 cm⁻¹ (44% Bi, 41% Sb and 15% O), and adds 1.13. The polar vibrations' mean frequency, weighted by what each adds and taken over inverse squares, is 171 cm⁻¹.", "Optical vibrations at Γ, without the longitudinal shift, run from 54 to 698 cm⁻¹, and number 33. The lowest one's kinetic energy is 100% Bi, and the highest one's 100% O. With the field that a long polar wave brings, the polar vibrations reach 670 cm⁻¹ at most, so the highest frequency is still the 698 of one that isn't polar."]}, "run_times": {"this_calculation": ["Our DFT code, revPBE DFPT Γ-point phonons, permittivity and Born charges with their ground state (12 atoms, 100 k-points, 100-point k-mesh for the density and further k-points of its own for the field's response): 36 s on 16 vCPUs (Intel Xeon)."]}}